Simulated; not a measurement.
{"property": "core-level binding energies and their shifts (XPS)", "molecule": "AsMe3", "molecule_name": "trimethylarsine", "structure_from": "One conformer of a single free molecule, which r²SCAN+rVV10 in our DFT code relaxed from the learned potential OrbMol's. Some such vapours are largely dimers, and some of these compounds may never have been made.", "series": ["Core levels of compounds of As, as free molecules, changing the ligands", "Core levels of the compounds MMe3, as free molecules, changing the central atom M"], "definition": "A binding energy is the energy that takes one electron out of that atom's core shell, with the other electrons relaxed and the nuclei held, as in the main line of an X-ray photoelectron spectrum (XPS). It counts from the vacuum level. A shift is this line less the other, so that a positive one is a higher binding energy. Its initial-state part is the change in the depth of the shell's Kohn–Sham level without a hole, and its final-state part is the rest, which is negative where the hole is better screened. Satellites, multiplets and vibrations are left out.", "method": "Plane-wave PAW DFT in VASP 6.6.1, in r²SCAN, HSE06, RPBE and PBEsol, all on that one structure, with a cutoff of 450 eV, real-space projectors, Gaussian smearing of 0.05 eV and a cube 15 Å wide, with the Coulomb kernel cut off. The PAW files are As_GW, C and H. Each energy is the difference of two self-consistent total energies, with and without the hole (ΔSCF). The hole is spherical and has no spin, and the rest of the core is frozen. The runs have no spin. The electron leaves the molecule. With a hole the bands' fillings are held, with few or no empty bands, so VASP's warnings of too few bands and of their order are expected. The energy is minimised until a step gains under 3 meV, or for at most 40 steps (twice, if those still gain over 30), in PBEsol from the ground state's orbitals, and then in each other functional from the last one's. That aims at the state which grows out of the ground state, though where the hole pulls an empty level down, electrons can drift into it. Charges are Bader's, from critic2, and count the hole's own. They're only a rough guide to a shift, since a hole makes its atom's basin swell, and the border between two atoms of one element moves easily.", "scale": "The calculation gives only differences, so each functional is made to match one measured line of each element, which no shift depends on: As 3d5/2 at 41.7 eV from the Fermi level in arsenic (as given by the X-Ray Data Booklet), with HSE06 made to match r²SCAN on AsH3 gas instead; C 1s at 290.84 eV in CH4 gas (as given by Wang and Chong, 2025). ", "known_errors": "Our lab check was on free molecules. r²SCAN missed 90 measured shifts between two gases or two atoms of one by 0.14 eV on average, or 7% of their mean size (HSE06 by 0.16 eV, RPBE by 0.21 eV and PBEsol by 0.17 eV), and by 0.8 at most, and had the right sign in 86 of the 86 of 0.2 eV or more. That met our own marks. It didn't cover all of this molecule's elements. The scale of As is set in a metallic crystal, and carries over to other materials less well. On such scales r²SCAN's binding energies of gases were off from measurements by -0.1 to +0.1 eV for Sn, -1.2 to -0.3 eV for Ti, -1.1 to -0.3 eV for Cr, +0.3 to +0.4 eV for Fe and +0.2 to +0.9 eV for Co (at most 0.3%), and no other element was tested. A distance between such a line and another element's has that error too, and shifts between like compounds should be surer. On the molecules by which we chose the PAW files, r²SCAN's shifts differed on average from those of all-electron PySCF, whose whole core relaxes, by 0.07 eV for As (3%; 3 molecules; 0.03 eV in the final-state part alone) and 0.05 eV for C (1%; 10 molecules; 0.03 eV in the final-state part alone). A line also depends on its structure: bonds 0.02 Å shorter moved one molecule's Hf 4f by 0.22 eV.", "second_code": "PySCF repeated the shifts on the same structures, also with a spherical hole that has no spin, but always in the line's own shell, and with the whole core relaxed. Its r²SCAN has all electrons, scalar relativity (X2C), and Dyall's triple-zeta basis, with its core functions on the hole's atom. That missed 84 of our check's measured shifts by 0.14 eV on average, or 7%, where VASP's r²SCAN missed them by 0.13.", "lines": [{"line": "As 3d5/2", "atom": "As1", "which_is": "As bonded to 3 C", "atoms_like_it_with_itself": 1, "bond_lengths_ang": {"C": [1.97, 1.97, 1.97]}, "binding_energy_eV": {"r²SCAN": 47.71, "HSE06": 47.75, "RPBE": 47.68, "PBEsol": 47.73}, "shifts": [{"from": "free AsH3's As bonded to 3 H", "eV": {"r²SCAN": -1.23, "HSE06": -1.2, "RPBE": -1.24, "PBEsol": -1.17}, "initial-state_part_in_r²SCAN_eV": -0.53, "final-state_part_in_r²SCAN_eV": -0.7}], "that_shift_in_PySCF": {"eV": {"r²SCAN": -1.22}}, "in_r²SCAN": {"bader_charge_without_and_with_the_hole_e": [0.82, 0.64]}}, {"line": "C 1s", "atom": "C2", "which_is": "C bonded to 3 H and As", "atoms_like_it_with_itself": 3, "bond_lengths_ang": {"H": [1.09, 1.09, 1.09], "As": [1.97]}, "binding_energy_eV": {"r²SCAN": 290.08, "HSE06": 290.09, "RPBE": 290.03, "PBEsol": 290.13}, "shifts": [{"from": "free CH4's C bonded to 4 H", "eV": {"r²SCAN": -0.76, "HSE06": -0.75, "RPBE": -0.81, "PBEsol": -0.71}, "initial-state_part_in_r²SCAN_eV": 0.39, "final-state_part_in_r²SCAN_eV": -1.15}], "that_shift_in_PySCF": {"eV": {"r²SCAN": -0.77}}, "in_r²SCAN": {"bader_charge_without_and_with_the_hole_e": [-0.31, -1.16]}}], "agreement_of_the_functionals": {"shifts_whose_sign_they_agree_on": 2, "shifts_whose_sign_they_disagree_on": 0, "their_mean_span": "0.08 eV, or 8% of the shifts' mean size"}, "structure": {"about": "In Å. The atoms with lines are numbered.", "atoms": ["As1 0.00 0.00 0.00", "C2 -1.08 0.97 -1.33", "C -1.11 -1.62 0.04", "H -1.33 -1.97 -0.97", "H -2.05 -1.40 0.55", "H -0.59 -2.40 0.60", "H -2.01 1.30 -0.87", "H -0.53 1.86 -1.66", "H -1.29 0.34 -2.19", "C 1.35 -0.69 -1.26", "H 1.99 0.13 -1.59", "H 0.86 -1.14 -2.13", "H 1.96 -1.43 -0.76"]}, "run_times": ["a molecule's ground state and core hole in PySCF, in r²SCAN, 2 runs (13 atoms): 99 to 108 s each on 16 vCPUs (AMD EPYC)."]}